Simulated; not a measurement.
{"formula": "CaZr(AsO4)2", "space_group": "I-4m2", "property": "lattice thermal conductivity", "of": {"temperature_K": 600}, "method": {"name": "the phonons' Boltzmann equation with three-phonon, four-phonon and isotope scattering, and wave-like tunnelling between branches, on forces from r²SCAN", "program": "The DFT code, phono3py 4.13 and FourPhonon 1.3, with our own scripts for the force constants", "known_error": "In our test of r²SCAN near 300 K on 44 crystals that are bonded in three dimensions, it lay typically 13% above single crystals' measured values and 50% above polycrystals', and one in ten was off by a factor of 2."}, "notes": ["The crystal is taken as perfectly ordered, and any mixing of its elements on one kind of site, as in a solid solution, would usually lower the conductivity, and greatly if their masses differ widely.", "The conductivity is a mean over directions, for the perfect lattice as it is at 0 K, whether or not that survives to this temperature.", "The force constants were fitted to the forces in 118 randomly displaced supercells, with Born charges found by perturbation theory with r²SCAN.", "The strongest bonds set the cubic forces' share, which says little of a loosely held atom.", "The carriers' medians are weighted by the heat that each mode carries, and that of the free path needn't be the product of the other two. These medians follow whichever modes still carry the heat, so more scattering can raise them.", "Branches are counted from the lowest at each wavevector.", "The phonons' mesh has 686 wavevectors, and a listed mode's share of the heat is that of all its equivalent wavevectors together. The modes nearest Γ also stand for the longer waves that the mesh misses, so their shares, and those of the lowest frequencies, depend on the mesh.", "Tunnelling between branches is in the conductivity, and is left out of the shares of the heat and of the medians.", "An element's sites are numbered in the order in which the structure lists them.", "Wavevectors q are in the reciprocal axes of the conventional cell.", "The remaining notes are on the crystal's structure and ground state.", "The gap in r²SCAN is typically 20 to 30% too narrow, by our tests."], "values": {"conductivity_W_per_m_K": 4.4, "conductivity_by_axis_W_per_m_K": {"a": 3.8, "b": 3.8, "c": 5.7}, "isotopically_pure_conductivity_W_per_m_K": 4.5, "conductivity_in_100_nm_grains_W_per_m_K": 3.7, "conductivity_by_axis_within_one_100_nm_grain_W_per_m_K": {"a": 3.1, "b": 3.1, "c": 4.8}, "frequency_below_which_heat_is_carried_in_100_nm_grains_cm-1": {"50%": 94, "90%": 240}, "percent_of_heat_by_the_lowest_three_branches_in_100_nm_grains": 63, "lattice_thermal_diffusivity_mm2_per_s": 1.5, "isochoric_heat_capacity_MJ_per_m3_K": 3.03, "heat_carriers": {"median_free_path_nm": 13, "median_speed_km_per_s": 3.7, "median_lifetime_ps": 3.3, "percent_of_heat_capacity_that_carries_half_the_heat": 1.3}, "frequency_below_which_heat_is_carried_cm-1": {"50%": 81, "90%": 207}, "percent_of_heat_by_frequency_cm-1": {"0 to 50": 20, "50 to 100": 43, "100 to 150": 17, "150 to 200": 9, "200 to 250": 4, "250 to 300": 2, "300 to 350": 2, "over 350": 4}, "percent_of_heat_by_branch": {"1": 33, "2": 23, "3": 14, "4": 6, "5": 3, "6": 5, "7 to 36": 17}, "modes_that_carry_the_most_heat": [{"branch": 3, "at": "q = (1/7, 0, 1/7)", "equivalent_wavevectors": 8, "frequency_cm-1": 81, "speed_km_per_s": 7.8, "lifetime_ps": 4.8, "percent_of_heat": 4.0}, {"branch": 2, "at": "q = (1/7, 0, 0)", "equivalent_wavevectors": 4, "frequency_cm-1": 27, "speed_km_per_s": 4.0, "lifetime_ps": 32, "percent_of_heat": 3.7}, {"branch": 1, "at": "q = (1/7, 0, 0)", "equivalent_wavevectors": 4, "frequency_cm-1": 16, "speed_km_per_s": 2.3, "lifetime_ps": 91, "percent_of_heat": 3.5}, {"branch": 1, "at": "q = (1/7, 0, 1/7)", "equivalent_wavevectors": 8, "frequency_cm-1": 34, "speed_km_per_s": 3.5, "lifetime_ps": 19, "percent_of_heat": 3.1}, {"branch": 3, "at": "q = (0, 0, 1/7)", "equivalent_wavevectors": 2, "frequency_cm-1": 68, "speed_km_per_s": 8.7, "lifetime_ps": 9.1, "percent_of_heat": 3.0}, {"branch": 3, "at": "q = (1/7, 0, 0)", "equivalent_wavevectors": 4, "frequency_cm-1": 51, "speed_km_per_s": 7.2, "lifetime_ps": 6.3, "percent_of_heat": 2.4}, {"branch": 2, "at": "q = (1/7, 0, 1/7)", "equivalent_wavevectors": 8, "frequency_cm-1": 48, "speed_km_per_s": 4.6, "lifetime_ps": 6.2, "percent_of_heat": 1.8}, {"branch": 1, "at": "q = (2/7, 1/7, 1/7)", "equivalent_wavevectors": 16, "frequency_cm-1": 60, "speed_km_per_s": 4.3, "lifetime_ps": 4.7, "percent_of_heat": 1.7}], "heat_capacity_weighted_anharmonic_linewidth_percent_of_frequency": 3.6, "cubic_forces_at_classical_thermal_displacements_percent_of_harmonic": 20, "four_phonon_percent_of_heat_carrying_phonons_scattering": 12, "tunnelling_percent_of_conductivity": 14}, "structure": {"cell": {"a": 6.945, "c": 6.153}, "sites": [["Ca", "2a", 0, 0, 0], ["Zr", "2c", 0, 0.5, 0.25], ["As", "2b", 0, 0, 0.5], ["As", "2d", 0, 0.5, 0.75], ["O", "8i", 0.1916, 0, 0.6693], ["O", "8i", 0.3234, 0, 0.0622]], "relaxed_in": "r²SCAN", "starting_structure": "a calculated one, made by putting other elements into a structure from the Materials Project or the Crystallography Open Database and relaxing it with the learned potential PET-OMat"}, "ground_state": {"method": "r²SCAN", "program": "dft", "energy_above_hull_meV_per_atom": 9, "magnetic_order": "none"}, "notes_on_the_results": {"notes": ["The conductivity would be 15% higher without four-phonon scattering, and unchanged in the relaxation-time approximation.", "Our own correction for the longest sound waves, which phono3py's mesh samples poorly, gives 11% of the conductivity.", "The grains' walls are taken to scatter every phonon. The conductivity in grains includes 0.61 W/(m K) of tunnelling, which was calculated again with the walls' scattering added to the modes' widths. The values by axis within one grain include tunnelling.", "Tunnelling isn't calculated again for the mean values without four-phonon scattering and with one isotope of each element, but is held at 0.60 W/(m K).", "By the fitted force constants, the lowest optical mode at Γ is 81 cm⁻¹, moving the atoms mostly perpendicular to c, with 100% of its kinetic energy on O (58% on O2 and 42% on O1); and the lowest mode of the waves that double the cell, at the zone-boundary point q = (0, 0, 1), is 70 cm⁻¹, moving the atoms mostly perpendicular to c, with 37% of its kinetic energy on As (25% on As2 and 11% on As1), 26% on O (19% on O2), 24% on Zr and 13% on Ca. A mode can be low because its atoms are heavy, so these shares needn't show which atom is held most loosely.", "A separate calculation of its harmonic spectrum, by frozen waves, found no imaginary mode at its own wavevectors."]}, "run_times": {"this_property": ["Drawing of randomly displaced supercells: 2 s on 4 vCPUs (AMD EPYC).", "r²SCAN single point, 62 runs: from 12 s (36 atoms, 2×2×2 k-mesh) to 29 s (48 atoms, 2×2×2 k-mesh) on 4 vCPUs (AMD EPYC), summing to 20 min.", "r²SCAN single point, 60 runs: from 7 s (60 atoms, 6 k-points) to 14 s (60 atoms, 9 k-points) on 16 vCPUs (AMD EPYC), summing to 9.5 min.", "r²SCAN DFPT permittivity and Born charges with their ground state (12 atoms, 4×4×4 k-mesh, further k-points of its own for the field's response): 18 s on 4 vCPUs (Intel Xeon 6975P-C).", "phono3py and FourPhonon, phonon Boltzmann transport with three-phonon scattering and randomly sampled four-phonon processes, after a fit of force constants to given forces (12 atoms, 686 three-phonon q-points): 3.6 min on 16 vCPUs (AMD EPYC).", "Together these used 4.9 vCPU-hours."]}}